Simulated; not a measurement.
{"formula": "MnUSe3", "space_group": "Cmcm", "property": "magnetic ground state among collinear orders", "method": {"name": "r²SCAN", "program": "dft", "known_error": "On compounds of Ce, Yb and the actinides in our tests, it told rightly whether a magnet has a net moment or is an antiferromagnet in 29 of 41, and gave moments to 30 of 43 that have no magnetic order."}, "notes": ["The moments are spins alone, and a site's is that within a sphere whose radius is about 0.4 of its atom's shortest bond.", "A label such as Se1 counts that element's sites, in the structure's order.", "The values with spin–orbit coupling rest on a further run, with no atom moved and the spins started along c. All the others leave it out.", "A partly filled 5f shell has several states in r²SCAN, and a calculation can end in one that is up to 0.1 eV per atom above the lowest, with another gap and another ranking of the magnetic orders.", "The moments on uranium are the spins alone, without the orbital moment, which opposes the spin and is usually as large or larger. The real moments on uranium, and their order, may be quite different, or they may vanish.", "r²SCAN puts the filled 5f levels of uranium too high and the empty ones too low, so the real gap may be much wider than r²SCAN's.", "The ground state's two gaps alone don't show whether spin–orbit coupling has inverted the bands.", "With spin–orbit coupling a gap in r²SCAN is usually too narrow, unless the bands are inverted, so it needn't be nearer the real one than the gap without."], "caution": "Some of these results are doubtful; see the notes after them.", "structure": {"cell": {"a": 3.937, "b": 12.617, "c": 9.317}, "sites": [["Mn", "4a", 0, 0, 0], ["U", "4c", 0, 0.2484, 0.25], ["Se", "4c", 0, 0.913, 0.25], ["Se", "8f", 0, 0.3564, 0.5605]], "relaxed_in": "r²SCAN", "starting_structure": "a measured one from the Crystallography Open Database"}, "values": {"magnetic_order": "antiferromagnetic", "kind_of_order_is_decided_in_this_method": false, "net_moment_μB_per_formula_unit": 0.0, "site_moments_μB": {"Mn": [4.29, -4.29], "U": [2.03, -2.03], "Se1": [0.05, -0.05], "Se2": [0.06, -0.06, 0.0]}, "with_spin_orbit": {"sizes_of_spin_moments_μB": {"Mn": 4.29, "U": 1.88}}, "without_it_on_the_same_k_points": {"sizes_of_spin_moments_μB": {"Mn": 4.29, "U": 2.03}}, "list_of_orders": [{"order": "the ground state's order (spins opposed in half of the Mn–U pairs at 3.92 Å, none of the Mn–Mn pairs at 3.93 Å, all of the U–U pairs at 5.06 Å, half of the Mn–U pairs at 5.55 Å and none of the Mn–Mn pairs at 6.64 Å)", "energy_meV_per_magnetic_atom": -1.2}, {"order": "parallel spins", "energy_meV_per_magnetic_atom": 0}, {"order": "spins opposed in half of the Mn–U pairs at 3.92 Å, none of the Mn–Mn pairs at 3.93 Å, none of the U–U pairs at 5.06 Å, half of the Mn–U pairs at 5.55 Å and none of the Mn–Mn pairs at 6.64 Å", "energy_meV_per_magnetic_atom": 0.1}, {"order": "spins opposed in all of the Mn–U pairs at 3.92 Å, none of the Mn–Mn pairs at 3.93 Å, all of the U–U pairs at 5.06 Å, all of the Mn–U pairs at 5.55 Å and all of the Mn–Mn pairs at 6.64 Å", "energy_meV_per_magnetic_atom": 11.6}, {"order": "Mn opposed to U (spins opposed in all of the Mn–U pairs at 3.92 Å, none of the Mn–Mn pairs at 3.93 Å, none of the U–U pairs at 5.06 Å, all of the Mn–U pairs at 5.55 Å and none of the Mn–Mn pairs at 6.64 Å)", "energy_meV_per_magnetic_atom": 40}]}, "ground_state": {"method": "r²SCAN", "program": "dft", "energy_above_hull_meV_per_atom": 7}, "notes_on_the_results": {"notes": ["By their coarse meshes of k-points, the list's energies can be several meV off.", "The magnetic order is undecided, since the lowest states are too close to rank with confidence. One of them has a net moment of 2.0 μB per formula unit, and the values are for another. Spins are opposed in half of the Mn–U pairs at 3.90 Å and in none of the Mn–Mn pairs at 3.94 Å. The spins form (001) layers 2.3 Å apart, two up and two down. The pairs that Se bridges at over 140° are Mn–Se–U at 5.54 Å (154°), half opposed.", "This is the lowest state found from 12 collinear starts. The list's distances and energies, per Mn or U atom, are from rougher runs with fewer k-points, on the structure relaxed from parallel spins. With the two compared states relaxed and with the full k-points, this state lies 3.2 meV per Mn or U atom below parallel spins. The gap depends on the order: in r²SCAN and on the same k-points, another state, with a net moment of 2.0 μB per formula unit, has a gap that is 0.08 eV narrower. The list leaves out further states, from +0.6 up. In the list, the states at 0 and +40 are metals."]}}